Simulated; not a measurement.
{"formula": "YCl3", "space_group": "C2/m", "property": "lattice thermal conductivity", "of": {"temperature_K": 300}, "method": {"name": "the phonons' Boltzmann equation with three-phonon, four-phonon and isotope scattering, and wave-like tunnelling between branches, on forces from r²SCAN+rVV10", "program": "The DFT code, phono3py 4.13 and FourPhonon 1.3, with our own scripts for the force constants", "known_error": "In our test of r²SCAN+rVV10 near 300 K on 14 crystals of layers or chains, and none of molecules, it was typically a factor of 1.4 from the measured value, and mostly too high."}, "notes": ["The conductivity is a mean over directions, for the perfect lattice as it is at 0 K, whether or not that survives to this temperature.", "The force constants were fitted to the forces in 178 randomly displaced supercells, with Born charges found by perturbation theory with r²SCAN.", "Across weak bonds the value is the least sure: in three layered crystals, other random supercells moved it by 11 to 24%, and the ratio of the best direction to the worst by up to 37%.", "The strongest bonds set the cubic forces' share, which says little of a loosely held atom.", "The carriers' medians are weighted by the heat that each mode carries, and that of the free path needn't be the product of the other two. These medians follow whichever modes still carry the heat, so more scattering can raise them.", "The carriers' speed along a direction is only its part that way, and the figures that name no direction are of the mean.", "Branches are counted from the lowest at each wavevector.", "The phonons' mesh has 1,210 wavevectors, and a listed mode's share of the heat is that of all its equivalent wavevectors together. The modes nearest Γ also stand for the longer waves that the mesh misses, so their shares, and those of the lowest frequencies, depend on the mesh. The four-phonon rates are sampled at random, so the lifetime and share of a mode that is scattered mostly that way can be far off.", "Tunnelling between branches is in the conductivity, and is left out of the shares of the heat and of the medians.", "An element's sites are numbered in the order in which the structure lists them.", "Wavevectors q are in the reciprocal axes of the conventional cell. After ≡ comes the shortest equivalent one.", "The remaining notes are on the crystal's structure and ground state.", "A real form can lie above another if it is made at high pressure or temperature. DFT can also misrank two forms, as r²SCAN puts rutile above anatase, and hcp Co above bcc.", "The gap of a halide in r²SCAN+rVV10 is typically 25 to 35% too narrow, by our tests."], "caution": "Some of these results are doubtful; see the notes after them.", "structure": {"cell": {"a": 6.855, "b": 11.826, "c": 6.332, "beta": 110.98}, "sites": [["Y", "4g", 0, 0.1663, 0], ["Cl", "4i", 0.22, 0, 0.2527], ["Cl", "8j", 0.2408, 0.178, 0.755]], "relaxed_in": "r²SCAN+rVV10", "starting_structure": "a measured one from the Crystallography Open Database"}, "values": {"conductivity_W_per_m_K": 1.0, "conductivity_by_axis_W_per_m_K": {"a": 1.3, "b": 1.2, "c": 0.6}, "principal_conductivities_W_per_m_K": [0.49, 1.2, 1.3], "isotopically_pure_conductivity_W_per_m_K": 1.0, "conductivity_in_100_nm_grains_W_per_m_K": 0.88, "conductivity_by_axis_within_one_100_nm_grain_W_per_m_K": {"a": 1.1, "b": 1.1, "c": 0.52}, "frequency_below_which_heat_is_carried_in_100_nm_grains_cm-1": {"50%": 37, "90%": 111}, "percent_of_heat_by_the_lowest_three_branches_in_100_nm_grains": 63, "lattice_thermal_diffusivity_mm2_per_s": 0.78, "isochoric_heat_capacity_MJ_per_m3_K": 1.3, "heat_carriers": {"median_free_path_nm": 9.1, "median_speed_km_per_s": 1.6, "median_lifetime_ps": 5.4, "percent_of_heat_capacity_that_carries_half_the_heat": 2.2}, "heat_carriers_along_the_best_direction": {"median_speed_km_per_s": 1.4, "median_lifetime_ps": 5.1, "percent_of_heat_capacity_that_carries_half_the_heat": 1.4}, "heat_carriers_along_the_worst_direction": {"median_speed_km_per_s": 0.98, "median_lifetime_ps": 7.0, "percent_of_heat_capacity_that_carries_half_the_heat": 0.77}, "frequency_below_which_heat_is_carried_cm-1": {"50%": 34, "90%": 106}, "percent_of_heat_by_frequency_cm-1": {"0 to 25": 33, "25 to 50": 36, "50 to 75": 11, "75 to 100": 9, "100 to 125": 5, "125 to 150": 1, "150 to 175": 0, "175 to 200": 0, "200 to 225": 1, "225 to 250": 1, "over 250": 4}, "percent_of_heat_by_branch": {"1": 20, "2": 18, "3": 30, "4": 6, "5": 2, "6": 2, "7 to 24": 21}, "modes_that_carry_the_most_heat": [{"branch": 3, "at": "q = (0, 1/5, 0)", "equivalent_wavevectors": 2, "frequency_cm-1": 19, "speed_km_per_s": 3.3, "lifetime_ps": 36, "percent_of_heat": 2.8}, {"branch": 3, "at": "q = (1/11, 1/5, 0)", "equivalent_wavevectors": 4, "frequency_cm-1": 23, "speed_km_per_s": 3.1, "lifetime_ps": 26, "percent_of_heat": 2.7}, {"branch": 3, "at": "q = (1/11, 0, 0)", "equivalent_wavevectors": 2, "frequency_cm-1": 15, "speed_km_per_s": 3.2, "lifetime_ps": 40, "percent_of_heat": 2.1}, {"branch": 3, "at": "q = (1/11, 1/5, −1/11)", "equivalent_wavevectors": 4, "frequency_cm-1": 24, "speed_km_per_s": 3.0, "lifetime_ps": 17, "percent_of_heat": 1.6}, {"branch": 3, "at": "q = (0, 1/5, 1/11)", "equivalent_wavevectors": 4, "frequency_cm-1": 21, "speed_km_per_s": 3.0, "lifetime_ps": 14, "percent_of_heat": 1.3}, {"branch": 3, "at": "q = (2/11, 1/5, 0)", "equivalent_wavevectors": 4, "frequency_cm-1": 34, "speed_km_per_s": 3.1, "lifetime_ps": 15, "percent_of_heat": 1.1}, {"branch": 3, "at": "q = (1/11, 0, −1/11)", "equivalent_wavevectors": 2, "frequency_cm-1": 16, "speed_km_per_s": 3.0, "lifetime_ps": 22, "percent_of_heat": 1.1}, {"branch": 3, "at": "q = (2/11, 1/5, −1/11)", "equivalent_wavevectors": 4, "frequency_cm-1": 34, "speed_km_per_s": 3.1, "lifetime_ps": 12, "percent_of_heat": 1.0}], "heat_capacity_weighted_anharmonic_linewidth_percent_of_frequency": 3.8, "that_linewidth_without_four_phonon_scattering_percent": 2.4, "cubic_forces_at_classical_thermal_displacements_percent_of_harmonic": 22, "four_phonon_percent_of_heat_carrying_phonons_scattering": 30, "tunnelling_percent_of_conductivity": 14}, "ground_state": {"method": "r²SCAN+rVV10", "program": "dft", "energy_above_hull_meV_per_atom": 29, "magnetic_order": "none"}, "notes_on_the_results": {"notes": ["The direction of the lowest principal value lies along the normal to a and b.", "The conductivity would be 42% higher without four-phonon scattering, and 1% lower in the relaxation-time approximation.", "Our own correction for the longest sound waves, which phono3py's mesh samples poorly, gives 7% of the conductivity.", "The grains' walls are taken to scatter every phonon. The conductivity in grains includes 0.15 W/(m K) of tunnelling, which was calculated again with the walls' scattering added to the modes' widths. The values by axis within one grain include tunnelling.", "Tunnelling isn't calculated again for the mean values without four-phonon scattering and with one isotope of each element, but is held at 0.14 W/(m K).", "By the fitted force constants, the lowest optical mode at Γ is 52 cm⁻¹, with 61% of its kinetic energy on Y and 39% on Cl (31% on Cl2); and the lowest mode of the waves that double the cell, at the zone-boundary point q = (1, 0, 0) ≡ (0, 1, 0), is 15 cm⁻¹, with 62% of its kinetic energy on Cl (56% on Cl2) and 38% on Y. Under 40 cm⁻¹ the fit can be off by tens of cm⁻¹, and can hide a weak instability. A mode can be low because its atoms are heavy, so these shares needn't show which atom is held most loosely.", "In its harmonic spectrum, by frozen waves, a mode at Γ or on the zone's boundary is too soft, beside the calculation's noise, to be sure of its frequency or that it's real.", "The remaining notes are on the crystal's structure and ground state.", "The crystal lies 29 meV per atom above another structure of this formula, one from our own calculations in space group Cmcm."]}, "run_times": {"this_property": ["Drawing of randomly displaced supercells: 1 s on 4 vCPUs (AMD EPYC).", "r²SCAN+rVV10 single point, 76 runs: from 6 s (40 atoms, 4 k-points) to 13 s (40 atoms, 9 k-points) on 16 vCPUs (AMD EPYC), summing to 10 min.", "r²SCAN+rVV10 single point, 106 runs: from 8 s (24 atoms, 4 k-points) to 17 s (40 atoms, 2 k-points) on 4 vCPUs (AMD EPYC), summing to 22 min.", "r²SCAN DFPT permittivity and Born charges with their ground state (8 atoms, 36 k-points, further k-points of its own for the field's response): 9 s on 16 vCPUs (AMD EPYC).", "phono3py and FourPhonon, phonon Boltzmann transport with three-phonon scattering and randomly sampled four-phonon processes, after a fit of force constants to given forces (8 atoms, 1,210 three-phonon q-points): 6.2 min on 16 vCPUs (AMD EPYC).", "Together these used 5.9 vCPU-hours."]}}